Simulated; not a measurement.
{"formula": "BiPS4", "space_group": "Ibca", "property": "point defect", "of": {"defect": "Cl on S's site", "site": ["S", "16f", 0.0958, 0.1108, 0.4964]}, "method": {"name": "r²SCAN+rVV10 supercell at one k-point, searched from several starting structures in PBEsol, corrected for its size, and set against HSE06's band edges", "program": "VASP 6.6.1, with our DFT code for the band edges and the permittivity, and pydefect 0.10.1 for the correction", "known_error": "Twenty donors' levels were 0.15 eV from measured ones on average, but the seven deeper than 0.1 eV were 0.4 off and the worst 1.4; formation energies were 0.5 eV off for Schottky and Frenkel pairs, nearly all in halides, and a like calculation of neutral oxygen vacancies was 0.8 eV off."}, "notes": ["Only the nearest neighbours are listed, so longer bonds may be left out.", "The remaining notes are on the crystal's structure and ground state.", "Without spin–orbit coupling, the gap in r²SCAN+rVV10 of a compound of Pb, Bi or Po can be far wider than the real one, as it is in PbTe and Bi₂Te₃.", "With spin–orbit coupling a gap in r²SCAN+rVV10 is usually too narrow, so it needn't be nearer the real one than the gap without."], "caution": "The crystal's structure or ground state is in some doubt; see the notes after the results.", "values": {"host_band_gap_eV": 2.29, "stable_charges": [1, -1], "transition_levels": [{"charges": "+1/-1", "above_valence_band_eV": 1.99, "below_conduction_band_eV": 0.29}], "formation_energy_with_fermi_level_at_valence_band_top_eV": {"+1": -0.97, "-1": 3.01}, "formation_energy_with_fermi_level_in_mid_gap_eV": 0.17, "growth_for_these_energies": {"favours_the_defect": "most", "chemical_potentials_from_elements_at_0_K_eV": {"Cl": -1.2, "S": -0.11}, "in_equilibrium_with": ["solid Bi₄(P₂S₆)₃ (structure by analogy)", "solid BiCl₃ from our own calculations"]}}, "structure": {"cell": {"a": 11.058, "b": 10.6, "c": 19.535}, "sites": [["Bi", "8e", 0, 0.25, 0.1059], ["Bi", "8e", 0, 0.25, 0.3624], ["P", "8c", 0.0366, 0, 0.25], ["P", "8d", 0.25, 0.2814, 0], ["S", "16f", 0.0707, 0.0046, 0.6646], ["S", "16f", 0.0958, 0.1108, 0.4964], ["S", "16f", 0.1409, 0.1584, 0.2578], ["S", "16f", 0.2404, 0.1738, 0.0864]], "relaxed_in": "r²SCAN+rVV10", "starting_structure": "a measured one from the Crystallography Open Database"}, "ground_state": {"method": "r²SCAN+rVV10", "program": "our DFT code", "energy_above_hull_meV_per_atom": 0, "magnetic_order": "none"}, "notes_on_the_results": {"notes": ["Charges from +1 to −1 were calculated, in a supercell of 48 atoms whose images lie 10.6 Å apart. There, at one mean-value k-point, away from Γ, VASP relaxed twelve defect structures with PBEsol, and then, with r²SCAN+rVV10, the best at each charge that the defect held. A relaxation stops, often at its first step in the second functional, once it is predicted to gain under 4 meV more in the first or 8 meV in the second, and that gain is counted. One that runs out of steps may have up to 50 meV left. The size correction (after Kumagai and Oba) uses a static permittivity taken as 25 to 96 by axis. In our DFT code's perturbation theory with r²SCAN a polar vibration is too near zero in frequency to fix the permittivity, and that vibration is taken as real and very soft. Of three sites it is on the one that is lowest at a charge of +1, by 0.13 and 0.16 eV in PBEsol. Its other charges were started only there, and on another site its levels may differ. Of the four sites that S has, only three were calculated.", "Aligned by the mean electrostatic potential, HSE06's valence-band top lies 0.38 eV below r²SCAN+rVV10's, and its conduction-band bottom 0.13 eV above r²SCAN+rVV10's, whose gap is 1.78 eV with the supercell's settings. These values leave out spin–orbit coupling, which narrows the ground state's gap by 0.38 eV. Unless it is said below, a deep level stays put while those edges move, so its depth changes by that edge's shift.", "The level (+1/−1) takes more than one electron at once (negative U), and there the charge 0 lies 0.29 eV higher by a hydrogen-like estimate.", "At a charge of +1, it has 1 P at 2.08 Å, where S had 1 P at 2.05 Å and 1 Bi at 2.81 Å (of which 1 Bi is now 3.57 Å away), and lies 0.3 Å off the site. At a charge of −1, it has 2 Bi at 2.70 to 2.93 Å, 1 P at 2.83 Å and 2 S at 2.93 to 3.25 Å, where S had 1 P at 2.05 Å and 1 Bi at 2.81 Å, and lies 0.9 Å off the site, and one P atom has moved 0.7 Å off its site.", "Cl₂ is taken as no richer than at 1000 K and 1 bar, and all else is at 0 K. With the Fermi level less than 0.97 eV above the valence-band top its energy is below zero, so it would form until it had pushed the Fermi level back.", "The remaining notes are on the crystal's structure and ground state.", "An estimate puts this formula's other structure higher. It rests on a stored DFT result in our DFT code's r²SCAN+D4, shifted by a fit to the scale of our DFT code's r²SCAN+rVV10. Only the shift depends on a structure that a learned potential relaxed.", "The ground state's band edges weren't searched for again with spin–orbit coupling, so its gap with that may be too wide."]}, "run_times": {"this_property": ["Our DFT code, r²SCAN single point (48 atoms, 12 k-points): 49 s on 4 vCPUs (AMD EPYC).", "Our DFT code, r²SCAN single point (48 atoms, 32 k-points): 18 s on 16 vCPUs (AMD EPYC).", "Our DFT code, r²SCAN single point with band energies, 4 runs (48 atoms): from 14 s (12 k-points, bands at 4 k-points) to 41 s (12 k-points, bands at 37 k-points) on 16 vCPUs (AMD EPYC), summing to 89 s.", "Our DFT code, HSE06 single point with band energies (48 atoms, 9 k-points, bands at 2 k-points): 4.8 min on 32 vCPUs (AMD EPYC).", "Our DFT code, r²SCAN DFPT Γ-point phonons, permittivity and Born charges with their ground state (48 atoms, 16 k-points, further k-points of its own for the field's response): 6.0 min on 16 vCPUs (AMD EPYC).", "Our DFT code, r²SCAN DFPT Γ-point phonons with their ground state (48 atoms, 72 k-points): 21 min on 16 vCPUs (AMD EPYC).", "pydefect, finite-size charge corrections, 13 runs: 2 to 3 s each on 4 vCPUs (AMD EPYC), summing to 28 s.", "Its runs, timed or not, include those on the perfect crystal, and any on an element, but not those behind its hull of competing phases."]}}